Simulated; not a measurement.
{"formula": "Pd8Au2As", "space_group": "P4/mmm", "property": "electric field gradients and quadrupole couplings", "method": {"name": "r²SCAN", "program": "dft", "known_error": "In our tests on 74 crystals, 83 quadrupole couplings of various elements lay typically 10% from the measured ones, and within 25% four times in five, though small ones can be far off."}, "notes": ["Spin–orbit coupling is left out, which can move the gradients at and beside Au. In our tests it moved some heavy elements' by next to nothing, and Bi's in Bi₂Se₃ by over half."], "caution": "Some of these results are doubtful; see the notes after them.", "structure": {"cell": {"a": 3.983, "c": 10.956}, "sites": [["Pd", "2e", 0, 0.5, 0.5], ["Pd", "2g", 0, 0, 0.3183], ["Pd", "4i", 0, 0.5, 0.1347], ["Au", "2h", 0.5, 0.5, 0.3206], ["As", "1a", 0, 0, 0]], "relaxed_in": "r²SCAN", "starting_structure": "a guess, made by putting other elements into another crystal's structure, and relaxing or resizing it with learned potentials"}, "values": {"sites": null}, "ground_state": {"method": "r²SCAN", "program": "dft", "energy_above_hull_meV_per_atom": 0, "magnetic_order": "none"}, "notes_on_the_results": {"notes": ["The gradients are for atoms at rest. Vzz is the tensor's principal value of largest size, in 10²¹ V/m², and η its asymmetry. C_Q is the size of eQVzz/h, for ¹⁹⁷Au, which has spin 3/2 and Q = +547 mb (Stone, IAEA, INDC(NDS)-0833, 2021). A site's number counts its element's sites in the structure's order. None is given as a value, since a gradient at Au didn't settle.", "The gradient at Au didn't settle, since its Vzz of about +1.23 changes by 0.47 on a coarser mesh of k-points.", "Vzz at other sites: Pd1 −2.73, Pd2 +0.48, Pd3 −3.73, As +1.01. Vzz at Pd is unsure, since it's what is left of large parts that cancel, on which our codes have disagreed.", "At another element's site that isn't called unsure, a coarser mesh of k-points may change the gradient by up to a quarter, or by 0.04 × 10²¹ V/m² where it is small."]}, "run_times": {"this_property": ["r²SCAN single point with electric field gradients (11 atoms, 1,024 k-points, 800 eV cutoff): 30 s on 16 vCPUs (AMD EPYC).", "r²SCAN single point with electric field gradients (11 atoms, 486 k-points, 800 eV cutoff): 58 s on 4 vCPUs (AMD EPYC).", "Together these used 12 vCPU-minutes."]}}